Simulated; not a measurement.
{"material": "amorphous Si₅₉Y₄₁ oxynitride with 8% N", "family": "silicate, aluminate and oxynitride glasses", "design": {"Al": 0, "Mg": 0, "Sr": 0, "La": 0, "Y": 41, "Sc": 0, "Ta": 0, "Ti": 0, "nitrogen": 8}, "nominal_atomic_percent": {"Si": 21.64, "Y": 15.04, "O": 58.25, "N": 5.07}, "method": "A learned potential (a NEP fitted to r²SCAN) cooled 16 melts of about 400 atoms from 3896 K at 7 K/ps in LAMMPS. Anions were kept from pairing in the melts, and any percentage of N in the name is of the anions. The densities and neighbours are the potential's, at 300 K, over the 16 that stayed amorphous. The mean coordination counts the anions around a cation, which lie within 2.1 Å of Si and 3 Å of Y, or 0.1 Å more for nitrogen. The neighbours are counted in the same way. The rest are means over small cells, which the potential quenched faster. r²SCAN in the DFT code relaxed the atoms without spin, in a cell whose volume the potential had set, and HSE06 was run on the result. A gap lies between a cell's highest filled and lowest empty levels at Γ, so tail and defect states count. The formation energy is from the elements' crystals and O₂ and N₂ molecules, with no correction. The quench is many orders of magnitude faster than any real melt's, and the glass has no hydrogen or pores, so a deposited film may be denser or lighter. This composition may crystallise, unmix or lose nitrogen when it is really melted.", "check_against_measurements": {"summary": "This method's density was compared with 56 measurements on bulk silicate, aluminate and oxynitride glasses, of which 23 were new after the potential's last refit. It was 4% low on average and 11% low at worst, in the only glass with Ta, and a change between two glasses was off by 3.7% (root mean square). Only one glass had Ti, and every one with nitrogen also had Mg, Sr, Sc, Y or La. The number density is the same quantity over the known mean mass, so it has the same errors. No deposited film was compared, and nor was any gap, formation energy or coordination number.", "properties": {"density": {"bar": "met", "least_change_taken_as_resolved": "8%"}, "number density": {"bar": "met", "least_change_taken_as_resolved": "8%"}}}, "density_g_per_cm3": {"mean": 3.609, "standard_error": 0.013}, "atoms_per_nm3": {"mean": 73.728, "standard_error": 0.25}, "mean_coordination": {"mean": 5.059, "standard_error": 0.011}, "formation_energy_ev_per_atom": {"mean": -3.111, "standard_error": 0.005}, "r2scan_gap_ev": {"mean": 4.21, "standard_error": 0.145}, "hse06_gap_ev": {"mean": 5.162, "standard_error": 0.155}, "each_glass_density_g_per_cm3": [3.619, 3.671, 3.622, 3.573, 3.65, 3.565, 3.6, 3.558, 3.559, 3.571, 3.523, 3.692, 3.673, 3.594, 3.667, 3.604], "neighbours": {"Si": {"O": {"number": 3.477, "distance_angstrom": 1.64}, "N": {"number": 0.53, "distance_angstrom": 1.709}}, "Y": {"O": {"number": 6.181, "distance_angstrom": 2.372}, "N": {"number": 0.394, "distance_angstrom": 2.506}}}, "small_cells": {"asked": 6, "relaxed": 6, "with_hse06": 6, "whose_relaxation_ended_early": 0, "with_crystalline_order": 0}, "run_times": ["a learned potential's quench at 7 K/ps in LAMMPS, 4 melts to a run, 4 runs (398 atoms): 3,286 to 3,378 s each on 4 vCPUs (Intel Xeon).", "a learned potential's quench of 6 small cells in LAMMPS (79 atoms): 200 s on 4 vCPUs (AMD EPYC).", "r²SCAN relaxation, 6 runs (79 to 82 atoms): 21 to 116 s each on 16 vCPUs (AMD EPYC, Intel Xeon).", "r²SCAN single point, 6 runs (79 to 82 atoms): 7 to 14 s each on 16 vCPUs (AMD EPYC).", "HSE06 single point, 6 runs (79 to 82 atoms): 18 to 26 s each on 16 vCPUs (AMD EPYC, Intel Xeon)."]}